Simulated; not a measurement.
{"formula": "YMgGa", "space_group": "P-62m", "property": "optical response and colour of a metal", "method": {"name": "r²SCAN", "program": "dft", "known_error": "In our tests on 21 metals, its reflectance near 633 nm missed the measured one by 4 percentage points in the median, but by 19 to 28 in copper, TiN and AuAl₂, and in an earlier test by 38 in VN."}, "notes": ["The spectrum is that of independent particles, without local fields or spin–orbit coupling. The free electrons' damping isn't calculated, but taken as 0.1 eV. The transitions between bands are smeared by 0.1 eV, and their lifetimes, which would smooth peaks and dips, are left out.", "A reflectance is a flat surface's at normal incidence, and the colour is that of its mirror reflection in daylight. They and ε are means over polarisations. The film is free-standing and has that mean ε, and the sunlight is AM1.5G. The sphere is far smaller than the wavelength, and a value for a range is a mean over photon energy. The dip is the lowest clear local minimum from 390 to 750 nm, and its place is only rough."], "caution": "Some of these results are doubtful; see the notes after them.", "values": {"unscreened_plasma_energy_of_free_electrons_eV": null, "polarisation_of_plasmon_and_onset": "none, as they are those of the mean ε", "lowest_plasmon_eV": null, "interband_onset_eV": null, "reflectance_percent": {"450 nm": 57, "550 nm": 61, "633 nm": 60, "650 nm": 61}, "permittivity_at_633_nm": {"ε1": -2.6, "ε2": 28}, "dip_in_reflectance": {"wavelength_nm": 410, "reflectance_percent": 52}, "interband_ε2": {"0.5 eV": 23, "0.75 eV": 33, "1 eV": 44, "1.25 eV": 40, "1.5 eV": 34, "2 eV": 27, "3 eV": 12, "5 eV": 7.5}, "plasmonic_quality_−ε1/ε2_at_633_nm": 0.09, "colour_CIELAB": {"L*": 82, "a*": -3, "b*": 3, "C*": 4}, "sunlight_absorbed_by_an_opaque_piece_percent": 41, "daylight_through_a_10_nm_film_percent": 18, "width_of_hyperbolic_range_eV": 0.0, "absorption_of_a_small_sphere_in_water_um2_per_um3": {"400 to 700 nm": 15, "700 to 1350 nm": 3.5}, "mean_interband_ε2_from_800_to_2500_nm": 36}, "structure": {"cell": {"a": 7.268, "c": 4.424}, "sites": [["Y", "3f", 0.4259, 0, 0], ["Mg", "3g", 0.7569, 0, 0.5], ["Ga", "1a", 0, 0, 0], ["Ga", "2d", "1/3", "2/3", 0.5]], "relaxed_in": "r²SCAN", "starting_structure": "a measured one from the Crystallography Open Database"}, "ground_state": {"method": "r²SCAN", "program": "dft", "energy_above_hull_meV_per_atom": 0, "magnetic_order": "none"}, "notes_on_the_results": {"notes": ["In this method it is a semimetal, whose few free carriers depend on how the Fermi level is smeared. Their plasma energy comes out about 1.5 eV (1.1 across c and 2.0 along c), which is too rough to count as a value, and the plasmon gets none either.", "Up to 8 eV, the mean ε₂ of the transitions between bands has a local peak of 44 at 1.0 eV. It is already over 1 at 0.3 eV, the lowest energy that is looked at, so no onset is given.", "At 633 nm, depending on the polarisation, it reflects 61% across c and 59% along c, a contrast of 2 points.", "The absorption of a small sphere of it in water has no strong, clear peak between 0.5 and 5 eV, but rises to 73 μm² per μm³ by 5 eV. The sphere's plasmon needs ε₁ near −3.5 and a small ε₂.", "From 2.92 eV to 3.08 eV, ε₁ is negative for one polarisation and positive for another, and that is the widest of several such stretches. But to count as hyperbolic it has to be larger in size than ε₂ in both, and no such range is 0.05 eV wide. Within that stretch it comes nearest at 3.00 eV, where ε is −4.8 + 12i across c and 1.4 + 14i along c."]}, "run_times": {"this_property": ["r²SCAN single point with independent-particle optics (9 atoms, 360 k-points, 73 empty bands): 33 min on 4 vCPUs (Intel Xeon)."]}}